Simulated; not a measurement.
{"title": "The binding of Ti–O pairs in Cu", "host": {"structure": "face-centred cubic", "space_group": "Fm-3m (225)", "sites_in_the_supercell": 108, "its_shortest_side_Å": 10.7}, "method": "Plane-wave PAW DFT in VASP 6.6.1, at 0 K and with no zero-point energy, in one periodic supercell of the ideal crystal. The learned potential PET-MAD proposed starts, and r²SCAN relaxed them. PBEsol and RPBE are single points on those structures, scaled to each one's own volume, and might themselves prefer others. All three share r²SCAN's corrections for a denser k-mesh and for elastic images. Relaxations were at a fixed lattice, at 420 eV on a 2×2×2 shifted mesh. The pairs' began shaken, and any symmetry that they nearly ended with was then made exact. The guests' values are from final single points at 500 eV, on a 4×4×4 shifted mesh, with Gaussian smearing of 0.2 eV extrapolated to none. The denser mesh is 6×6×6 shifted, with r²SCAN's density held, so VASP warns of its stress and forces, which aren't used. The potential relaxed 33 placings of the pair, and r²SCAN 3 of those: the nearest few, and the potential's lowest. So a lower form, or a bound one further apart, can have been missed. Sites are compared without the correction for images, with a replaced atom going to the bulk. Alone, Ti was relaxed with spin. No lone moment over 0.15 μB lasted, and the pairs ran without spin. A run with spin began with a few cycles of PBEsol+U, which aren't meant to converge, so that its moments started full. No value has a U.", "definitions": "A binding energy is the total energy of the two lone guests' cells, less that of the pair's cell and the perfect one, so it's positive where they attract. It's corrected for each cell's elastic energy with its periodic images, by point dipoles in an anisotropic continuum, from r²SCAN's stresses and stiffness in all three methods. Each guest is on the site that r²SCAN found lowest for it alone, of those listed as tried, and may shift in a pair. Only the lowest place of each sort is given, and another, such as a second kind of void, can lie within 0.03 eV. The host lacks only the atoms that the guests replace. No further vacancy, antisite or third guest takes part, and nothing precipitates, though any of those may lie far lower. Spins are collinear, with no spin–orbit coupling. A relaxation volume is that by which the free crystal would swell, and a moment is that in the atom's own sphere. A guest's neighbours are the host's atoms up to 0.35 Å beyond its nearest. A lone guest's offset of under 0.1 Å from its site may only be left from a shaken start.", "lab_check": "Pairs of a substitutional and an interstitial guest missed our mark against measurements. For O with Ti, V and Ta in Nb, r²SCAN binds too weakly by 0.19, 0.14 and 0.24 eV (27, 25 and 80%), so its mean error is 37% of their mean binding, where the mark was 30%. The signs and the order are right. Those measurements (Lauf and Altstetter, Acta Metall. 27, 1979) rest on a model of trapping in alloys of a few per cent. No other host, and no interstitial but O, was checked.", "known_errors": "The cell's size is probably the largest error. Going from 108 to 256 atoms moved r²SCAN's binding energy of the closest pair by 0.004 eV (2%) for Al–Al in Cu and 0.005 (10%) for Cu–Cu in Al, but by 0.08 (48%) for Ti–O in Al, whose greatest fell by 0.06 (60%). So one of under about 0.1 eV may be the cell's, even where the methods agree. Relaxing at the coarser settings can leave 0.02 eV, which is 20% of a weak binding of 0.1 eV. In five cases, denser meshes moved r²SCAN's by up to 0.024 eV (at most 14% of a case's largest), and the other two methods', with the shared correction, by up to 0.04 (at most 42%). In two, a higher cutoff with harder datasets moved them by up to 0.008 eV (5%). Those tests moved a lone guest's relaxation volume by up to 1.3 Å³ (20%). A harder search with the same potential, from another seed, found no lower pair in 6 of 6 cases. All these tests were in Al or Cu, but for one of the self-consistent mesh in Mo. Halving the smearing moves a binding energy by 0.005 eV on average (5% of a weak one), and by up to 0.025. No second code has repeated these values.", "host's_volume_per_atom_Å³": {"r²SCAN": 11.39, "PBEsol": 11.31, "RPBE": 12.41}, "lone_guests_in_r²SCAN": {"Ti": {"site": "in place of Cu", "neighbours_Å": "12 Cu at 2.57", "off_its_site_Å": 0.0, "Bader_charge": 1.39, "moment_μB": 0.0, "relaxation_volume_Å³": 5.2, "principal_elastic_dipoles_eV": [5.3, 5.3, 5.3]}, "O": {"site": "between the sites", "other_sites_tried_eV_above_it": {"off-centre in a vacancy of Cu": 0.25}, "neighbours_Å": "6 Cu at 1.97", "Bader_charge": -1.14, "relaxation_volume_Å³": 11.6, "principal_elastic_dipoles_eV": [11.8, 11.8, 11.8]}}, "pairs": [{"distance_Å": 1.81, "binding_energy_eV": {"r²SCAN": 1.056, "PBEsol": 1.038, "RPBE": 1.152}, "of_which_the_corrections_eV": {"for_images": 0.049, "to_the_densest_mesh": -0.018}, "r²SCAN": {"shared_neighbours": 3, "change_in_relaxation_volume_Å³": 2.1, "host's_largest_move_Å": 0.39, "Ti": {"neighbours_Å": "6 Cu at 2.61, 3 Cu at 2.62, 3 Cu at 2.75", "off_its_site_Å": 0.06, "Bader_charge": 1.54}, "O": {"neighbours_Å": "3 Cu at 1.86", "Bader_charge": -1.09}}}, {"distance_Å": 1.82, "binding_energy_eV": {"r²SCAN": 1.327, "PBEsol": 1.311, "RPBE": 1.313}, "of_which_the_corrections_eV": {"for_images": 0.026, "to_the_densest_mesh": -0.028}, "r²SCAN": {"shared_neighbours": 4, "change_in_relaxation_volume_Å³": -0.2, "host's_largest_move_Å": 0.22, "Ti": {"neighbours_Å": "4 Cu at 2.53, 4 Cu at 2.61, 4 Cu at 2.77", "off_its_site_Å": 0.09, "Bader_charge": 1.5}, "O": {"neighbours_Å": "4 Cu at 2.01, 1 Cu at 2.02", "Bader_charge": -1.17}}}, {"distance_Å": 4.12, "binding_energy_eV": {"r²SCAN": 0.048, "PBEsol": 0.04, "RPBE": 0.054}, "of_which_the_corrections_eV": {"for_images": 0.022, "to_the_densest_mesh": -0.023}, "r²SCAN": {"shared_neighbours": 1, "host's_largest_move_Å": 0.22, "Ti": {"neighbours_Å": "1 Cu at 2.50, 1 Cu at 2.54, 2 Cu at 2.55, 4 Cu at 2.57, 4 Cu at 2.59", "off_its_site_Å": 0.05, "Bader_charge": 1.39}, "O": {"neighbours_Å": "1 Cu at 1.94, 1 Cu at 1.95, 2 Cu at 1.97, 1 Cu at 1.98, 1 Cu at 1.99", "Bader_charge": -1.15}}}], "greatest_binding_energy_of_these_eV": {"r²SCAN": 1.327, "PBEsol": 1.311, "RPBE": 1.313}, "the_methods'_agreement": {"r²SCAN's_lowest_form_within_0.15_Å_of_the_closest": "attracts in r²SCAN, PBEsol and RPBE", "each_method's_lowest_form": "attracts in r²SCAN, PBEsol and RPBE", "methods_that_prefer_another_form_than_r²SCAN's_by_over_0.02_eV": "none"}, "pairing_constant": {"about": "The number of pairs over the product of the lone guests' numbers, all three counted per host atom, in a dilute solution at equilibrium. It's summed over the listed forms that bind, each by its number of orientations, and has no vibrational or magnetic entropy, so it's good only to an order of magnitude at best. It's less sure where a lone guest rattles on its site, as F does in Cu, whose 24 orientations could as well count as one. The guests may not move fast enough to reach it.", "log10_at_100_°C": {"r²SCAN": 18.7, "PBEsol": 18.5, "RPBE": 18.5}, "log10_at_400_°C": {"r²SCAN": 10.7, "PBEsol": 10.6, "RPBE": 10.6}}, "atoms_near_r²SCAN's_lowest_pair_Å": "Ti 0.00 0.00 0.00; O 0.00 0.00 1.82; Cu 2.01 0.00 1.90; Cu -2.01 0.00 1.90; Cu 0.00 2.01 1.90; Cu 0.00 -2.01 1.90; Cu 0.00 0.00 3.84; Cu 1.85 0.00 -1.73; Cu -1.85 0.00 -1.73; Cu 0.00 1.85 -1.73; Cu 0.00 -1.85 -1.73; Cu 1.84 1.84 0.06; Cu -1.84 1.84 0.06; Cu 1.84 -1.84 0.06; Cu -1.84 -1.84 0.06; Cu 1.81 1.81 3.69; Cu -1.81 1.81 3.69; Cu 1.81 -1.81 3.69; Cu -1.81 -1.81 3.69", "run_times": ["a reference's energy against its size, by r²SCAN in VASP (1 atoms): 138 s on 32 vCPUs (AMD EPYC).", "a reference's energy against its size, by PBEsol in VASP (1 atoms): 50 s on 32 vCPUs (AMD EPYC).", "a reference's energy against its size, by RPBE in VASP (1 atoms): 55 s on 32 vCPUs (AMD EPYC).", "a relaxation by r²SCAN at the quick settings, in VASP, 9 runs (108 to 109 atoms): 539 to 2,554 s each on 32 vCPUs (AMD EPYC, Intel Xeon).", "the strained host, for its stiffness, by r²SCAN in VASP, 6 runs (1 atoms): 391 to 592 s each on 32 vCPUs (AMD EPYC).", "tests of the perfect cell for a distortion and a moment, by r²SCAN in VASP (108 atoms): 4,659 s on 32 vCPUs (AMD EPYC).", "a single point by r²SCAN at the final settings, and on a denser mesh with its density held, in VASP, 7 runs (108 to 109 atoms): 1,331 to 12,594 s each on 32 vCPUs (AMD EPYC, Intel Xeon).", "a search with the learned potential PET-MAD, 6 runs: 43 to 218 s each on 8 vCPUs (AMD EPYC, Intel Xeon).", "a single point by PBEsol at the final settings, in VASP, 6 runs (108 to 109 atoms): 366 to 2,302 s each on 32 vCPUs (AMD EPYC, Intel Xeon).", "a single point by RPBE at the final settings, in VASP, 6 runs (108 to 109 atoms): 449 to 1,725 s each on 32 vCPUs (AMD EPYC, Intel Xeon)."]}